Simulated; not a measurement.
{"formula": "Rb4LiMn3Br12", "space_group": "Im-3m", "property": "Bader charges", "method": {"name": "r²SCAN+U+rVV10 (U = 1.7 eV on Mn), with Bader's analysis of the density", "program": "our DFT code", "known_error": "In our tests on over 100 crystals, our DFT code's and VASP's mean charges of an element differed by 0.01 e in the median, and by about 0.3 e at most, in perchlorates, where our DFT code's match a calculation with all the electrons."}, "notes": ["A Bader charge is not an oxidation state: in a salt it's usually smaller, and in an alloy it also counts how the atoms share the space.", "Our own script averages the atoms' charges, and gives any maximum of the density on a bond between two like atoms of a non-metal or metalloid to those atoms.", "Electrons between the atoms, as in an electride, count as an atom's unless the density has a maximum there.", "The remaining notes are on the crystal's structure and ground state.", "r²SCAN+U+rVV10 can choose the wrong magnetic order, or give one to a crystal that really has none."], "caution": "The crystal's structure or ground state is in some doubt; see the notes after the results.", "structure": {"cell": {"a": 10.57}, "sites": [["Rb", "8c", 0.25, 0.25, 0.25], ["Li", "2a", 0, 0, 0], ["Mn", "6b", 0, 0.5, 0.5], ["Br", "12d", 0.25, 0, 0.5], ["Br", "12e", 0.2562, 0, 0]], "relaxed_in": "r²SCAN+U+rVV10 (U = 1.7 eV on Mn)", "starting_structure": "a calculated one from the Alexandria database"}, "values": {"mean_charges_e": {"Rb": 0.87, "Li": 0.91, "Mn": 1.39, "Br": -0.72}, "mean_basin_volumes_Å3": {"Rb": 29.0, "Li": 3.9, "Mn": 11.4, "Br": 36.4}}, "ground_state": {"method": "r²SCAN+U+rVV10", "program": "our DFT code", "energy_above_hull_meV_per_atom": 22, "magnetic_order": "ferromagnetic"}, "notes_on_the_results": {"notes": ["The remaining notes are on the crystal's structure and ground state.", "The ground state's Fermi level lies about 0.3 eV below a gap of about 2.9 eV, with 1 hole between them for every 20 atoms. A functional without exact exchange, or a high symmetry, can spread out a carrier that the real crystal traps.", "The crystal comes out as a metal with its U, which suits insulators: a U favours moments, and an order of charges or orbitals that would open a gap can be missed."]}, "run_times": {"this_property": ["Our DFT code, r²SCAN+U+rVV10 single point with Bader charges (20 atoms, 256 k-points, spin-polarised): 84 s on 16 vCPUs (Intel Xeon)."]}}